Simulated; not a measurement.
{"formula": "Ti2O2(PO4)", "space_group": "C2/m", "property": "effective masses", "method": {"name": "r²SCAN+U without spin–orbit coupling or phonons, as the bare bands' conductivity masses, averaged over each edge's carriers at 300 K", "program": "The DFT code and BoltzTraP2 26.3.1"}, "notes": ["A carrier's mass is the harmonic mean over directions.", "The distance to the next band is the least at one k-point, among the states within 0.1 eV of the edge.", "The moments are held in their order, which a real crystal may have lost at 300 K. Another order, even of nearly the same energy, can halve or double a heavy mass.", "Values are capped at 50 mₑ. A heavier mass is only rough, and the interpolation's noise can make it far too light.", "These masses can depend strongly on the U, and with the same U two codes differed by a quarter in one of our tests. Real carriers in such a crystal may hop as small polarons, which are left out.", "Coordinates of k are in the reciprocal axes of the conventional cell.", "The remaining notes are on the crystal's structure and ground state.", "r²SCAN+U can choose the wrong magnetic order, or give one to a crystal that really has none.", "A U can give moments to a compound with one d electron that really has none, as it does the metal SrVO₃, and VO₂, whose ions really pair.", "With a U, an order of the d orbitals can distort a crystal far more than it really does."], "caution": "Some of these results are doubtful; see the notes after them.", "values": {"electron_mass_mₑ": 2.2, "electron_masses_by_direction_mₑ": {"along c": 0.95, "normal to the bc plane": 4.8, "along b": 8.9}, "electron_density_of_states_mass_mₑ": 2.7, "effective_density_of_conduction_states_at_300_K_per_cm3": 1.1e+20, "conduction_bottom_at": "zone-boundary point k = (1, 0, 0)", "distance_to_the_next_conduction_band_of_its_spin_eV": 0.27, "hole_mass_mₑ": 6.5, "hole_masses_by_direction_mₑ": {"at 3° from c": 2.4, "at 3° from the normal to the bc plane": 45, "along b": "over 50"}, "hole_density_of_states_mass_mₑ": 8.3, "effective_density_of_valence_states_at_300_K_per_cm3": 6e+20, "valence_top_at": "zone-boundary point k = (0, 0, 0.5)", "distance_to_the_next_valence_band_of_its_spin_eV": "over 3"}, "structure": {"cell": {"a": 13.287, "b": 9.515, "c": 5.878, "beta": 111.33}, "sites": [["Ti", "4i", 0.1531, 0, 0.3485], ["Ti", "4i", 0.3249, 0, 0.9905], ["P", "4g", 0, 0.2478, 0], ["O", "4i", 0.2356, 0, 0.6822], ["O", "4i", 0.2525, 0, 0.1867], ["O", "8j", 0.0558, 0.1576, 0.2256], ["O", "8j", 0.0832, 0.3419, 0.9472]], "relaxed_in": "r²SCAN+U (U = 1.4 eV on Ti)", "starting_structure": "a calculated one from the Alexandria database"}, "ground_state": {"method": "r²SCAN+U", "program": "dft", "energy_above_hull_meV_per_atom": 168, "magnetic_order": "antiferromagnetic", "kind_of_order_is_decided_in_this_method": false}, "notes_on_the_results": {"notes": ["Holes, whose edge lies at the zone-boundary point k = (0, 0, 0.5): 2.36 mₑ at 3° from c, 45.2 at 3° from the normal to the bc plane and 73 along b, with a harmonic mean of 6.54. Their density-of-states mass, with all bands and valleys, is 8.33 mₑ. At the edge's own wavevector, the next band of its spin lies 3.45 eV lower. Among the states within 0.1 eV of the edge, that vertical distance falls to about 3.35 eV.", "The gap of these bands, 1.05 eV, is well under HSE06's, 1.93, but HSE06 can overstate the gaps of such compounds, so either may be the nearer.", "The remaining notes are on the crystal's structure and ground state.", "The crystal's relaxation began in space group Ibam with 18 atoms in the primitive cell, and didn't keep that symmetry.", "The magnetic order is undecided, since the lowest states are too close to rank with confidence.", "The gap depends on the order: in r²SCAN+U and on the same k-points, another state, with a net moment of 1.0 μB per formula unit, has a gap that is 0.14 eV narrower."], "on_the_method": {"known_error": "We have no test on magnets or on bands as narrow as its holes', whose masses depend strongly on the functional and the U, and whose real carriers often hop as small polarons."}}, "run_times": {"this_property": ["r²SCAN+U single point with band energies, 5 runs (18 atoms, 120 k-points, spin-polarised): from 37 s (bands at 48 k-points) to 1.9 min (bands at 320 k-points) on 16 vCPUs (AMD EPYC), summing to 7.5 min.", "BoltzTraP2, band interpolation and Boltzmann transport (18 atoms, 6 bands, 563 irreducible k-points): 6 s on 4 vCPUs (AMD EPYC).", "Together these used 2.0 vCPU-hours."]}}